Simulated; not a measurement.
{"formula": "TiBe12", "space_group": "I4/mmm", "property": "the elastic constants, and the bulk, shear and Young's moduli", "method": {"name": "small strains, starting from the crystal as relaxed in rev-vdW-DF2", "program": "VASP 6.6.1", "run_in": "rev-vdW-DF2", "as_run": ["VASP strained the relaxed crystal, in rev-vdW-DF2."], "in_general": "The cell is strained slightly along each independent direction, its atoms are relaxed, and the elastic constants are read from the stresses, in the ground state's own method and magnetic order. The moduli are Hill's means for a dense polycrystal at 0 K. They say how a perfect crystal gives at first, and nothing of when it yields or breaks. Our DFT code, VASP or ABINIT gives the forces and stresses, and our own scripts fit the constants to them. Outside our DFT code they also relax the atoms, and they correct VASP's stress for its cutoff."}, "notes": ["VASP strained the relaxed crystal, in rev-vdW-DF2."], "structure": {"cell": {"a": 7.311, "c": 4.132}, "sites": [["Ti", "2a", 0, 0, 0], ["Be", "8f", 0.25, 0.25, 0.25], ["Be", "8i", 0.3512, 0, 0], ["Be", "8j", 0.2825, 0.5, 0]], "relaxed_in": "rev-vdW-DF2", "starting_structure": "a calculated one from the Materials Project"}, "values": {"bulk_modulus_in_GPa": 127, "shear_modulus_in_GPa": 135, "Young's_modulus_in_GPa": 299}, "notes_on_the_results": {"notes": ["Elastic constants in GPa (atoms relaxed under strains of about 2%, x along a and y in the plane of a and b): C₁₁ = 354, C₁₂ = 0.8, C₁₃ = 34.0, C₃₃ = 301, C₄₄ = 126, C₆₆ = 116.", "A polycrystal, by Hill's mean: bulk modulus 127 GPa, shear modulus 135 GPa, Young's modulus 299 GPa, Poisson's ratio 0.11."]}, "run_times": {"this_calculation": ["The learned potential PET-OMat, finite-difference Hessian to precondition DFT's relaxation, 4 runs (13 atoms): 10 to 11 s each on 4 vCPUs (AMD EPYC), summing to 42 s.", "VASP, rev-vdW-DF2 relaxation in a fixed cell for the elastic constants, 4 runs (13 atoms, 14×14×14 k-mesh, 3 steps): 6.8 to 20 min each on 16 vCPUs, summing to 51 min.", "Together these used 14 vCPU-hours."]}}